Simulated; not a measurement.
{"formula": "LaCuOSe", "space_group": "P4/nmm", "property": "relaxed structure and ground state", "method": {"name": "BLYP", "program": "dft", "in_general": "The crystal is relaxed with density functional theory in a plane-wave PAW code, using BLYP, a GGA functional, with spin. DFT starts from a learned potential's guess (PET-MAD or PET-OMat) where that lies near the starting structure, and from the starting structure too where the guess goes far. A few collinear magnetic orders are tried wherever a moment survives, and the relaxation keeps the starting symmetry unless such an order lowers it. All this is at 0 K, for perfectly ordered crystals, without zero-point energy, spin–orbit coupling, a Hubbard U or long-range dispersion forces."}, "structure": {"origin_choice": 2, "cell": {"a": 4.142, "c": 9.153}, "sites": [["La", "2c", 0.25, 0.25, 0.3644], ["Cu", "2a", 0.75, 0.25, 0], ["O", "2b", 0.75, 0.25, 0.5], ["Se", "2c", 0.25, 0.25, 0.8316]], "relaxed_in": "BLYP", "starting_structure": "a measured one from the Crystallography Open Database", "before_relaxation": {"space_group": "P4/nmm", "origin_choice": 2, "cell": {"a": 4.067, "c": 8.798}, "sites": [["La", "2c", 0.25, 0.25, 0.3602], ["Cu", "2a", 0.75, 0.25, 0], ["O", "2b", 0.75, 0.25, 0.5], ["Se", "2c", 0.25, 0.25, 0.8302]]}}, "values": {"volume_Å3_per_atom": 19.63, "density_g_per_cm3": 6.29, "formation_energy_eV_per_atom": -2.058, "band_gap_eV": 1.32, "least_direct_gap_eV": 1.32, "magnetic_order": "none"}, "measured": ["Measured at an unlisted temperature: a = 4.067 Å and c = 8.798 Å (Ueda and Hosono, Thin Solid Films 411, 115, 2002; COD 1532344). The relaxed volume is 7.9% larger. In the measured cell, the relaxed fractional coordinates put every atom within 0.04 Å of its measured place."], "notes_on_the_results": {"notes": ["Relaxed LaCuOSe: space group P4/nmm, 8 atoms in the primitive cell, 19.63 Å³ per atom, 6.29 g/cm³", "Neighbours: La has 4 O at 2.41 Å and 4 Se at 3.43 Å. Cu has 4 Se at 2.58 Å and 4 Cu at 2.93 Å [CuSe₄ tetrahedron]. O has 4 La at 2.41 Å. Se has 4 Cu at 2.58 Å and 4 La at 3.43 Å. The shortest La–La distance is 3.84 Å and La–Cu 3.93 Å.", "Formation energy: −2.058 eV per atom, from double hcp La (space group P6_3/mmc), fcc Cu (space group Fm-3m), O₂ molecules and trigonal Se (space group P3_121).", "Magnetism: no moments survive from a start with parallel spins.", "Band gap (BLYP): 1.32 eV, direct, at Γ."]}, "run_times": {"this_calculation": ["BLYP single point, 2 runs (8 atoms): 8 s (64 k-points, spin-polarised) and 10 s (256 k-points) on 4 vCPUs (AMD EPYC).", "BLYP relaxation (8 atoms, 64 k-points, 7 steps): 10 s on 4 vCPUs (AMD EPYC).", "BLYP single point with band energies, 2 runs (8 atoms, 64 k-points): 8 s (bands at 3 k-points) and 10 s (bands at 55 k-points) on 4 vCPUs (AMD EPYC).", "Together these used 3.1 vCPU-minutes."]}}